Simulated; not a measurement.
{"formula": "CsLaPdO3", "space_group": "C2/m", "property": "spin–orbit splittings at the band edges", "method": {"name": "r²SCAN with spin–orbit coupling", "program": "dft", "known_error": "In our tests on 11 semiconductors with no atom heavier than tellurium, r²SCAN's split-off energies were typically 5% under the measured ones (in Carrier and Wei, arXiv:cond-mat/0403409), while its gaps are usually too narrow, and its spin splittings have had only one test against measurement (Sakano et al., arXiv:1205.3005)."}, "notes": ["The bands, and so the gap, were made self-consistent with spin–orbit coupling, with no atom moved.", "The crystal has an inversion, which with time reversal keeps every level twofold, so no band's spins are split.", "Coordinates of k are in the reciprocal axes of the conventional cell."], "caution": "The crystal's structure or ground state is in some doubt; see the notes after the results.", "structure": {"cell": {"a": 13.595, "b": 4.007, "c": 8.198, "beta": 104.37}, "sites": [["Cs", "4i", 0.1405, 0, 0.0629], ["La", "4i", 0.1493, 0, 0.575], ["Pd", "4i", 0.4901, 0, 0.7023], ["O", "4i", 0.0089, 0, 0.3251], ["O", "4i", 0.3323, 0, 0.6213], ["O", "4i", 0.3556, 0, 0.2429]], "relaxed_in": "r²SCAN", "starting_structure": "a calculated one, made by putting other elements into a structure from the Materials Project or the Crystallography Open Database and relaxing it with the learned potential PET-OMat"}, "values": {"r²SCAN_gap_without_the_coupling_eV": 0.64, "r²SCAN_gap_with_the_coupling_eV": 0.65, "valence_top_at": "near k = (0.03, 0.49, 0)", "conduction_bottom_at": "zone-boundary point k = (1, 0, 0)", "valence_spin_splitting_meV": 0, "valence_spin_splitting_coefficient_α_eV_Å": 0, "conduction_spin_splitting_meV": 0, "conduction_spin_splitting_coefficient_α_eV_Å": 0}, "ground_state": {"method": "r²SCAN", "program": "dft", "energy_above_hull_meV_per_atom": 0, "magnetic_order": "none"}, "notes_on_the_results": {"notes": ["Without the coupling, neither edge is a threefold level that lies clear of the other bands, so no split-off energy is given.", "The remaining notes are on the crystal's structure and ground state.", "In our tests on compounds of Rh, Ir, Pd, Pt or Au with oxygen or a halogen, so narrow a gap in r²SCAN was typically 45 to 65% narrower than HSE06's, which may itself be too wide."]}, "run_times": {"this_property": ["r²SCAN+SOC single point with band energies (12 atoms, 80 k-points, with a search for the band edges over many further k-points): 29 s on 16 vCPUs (Intel Xeon)."]}}